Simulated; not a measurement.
{"formula": "BiOI", "space_group": "P4/nmm", "property": "the gap and the moments in HISS, a hybrid with two range separations", "method": {"name": "a middle-range hybrid, starting from the crystal as relaxed in r²SCAN+rVV10", "program": "dft", "run_in": "HISS", "in_general": "HISS has exact exchange only at middle range (Lucero et al., 2012). Spin–orbit coupling and zero-point motion are left out. Allowing for those, in our tests it usually beat HSE06 in main-group semiconductors above 1.5 eV (tetrahedral ones mostly within 0.3), copper and silver halides, and wide-gap ionic crystals, though there it stays too narrow. Narrower gaps were too wide, and transition-metal oxides' by up to 3 eV. The DFT code gives the levels and the moments, and our own scripts find the band edges among them.", "caveats": ["Spin–orbit coupling, which is left out, may narrow this gap. In our tests on 266 insulators with bismuth, pooled over methods from PBE and r²SCAN to hybrids and G₀W₀, it took 0.45 eV off the gap in the median, and up to 1.7.", "The authors of HISS fitted its three parameters partly to the band gaps of a small set of solids, and this crystal may have been among them."]}, "notes": ["The DFT code calculated the crystal as relaxed in r²SCAN+rVV10, with no atom moved, in HISS, which has exact exchange only at middle range, on PBE: at most 36%, where two electrons are 0.8 Å apart, and none where they meet or are far apart."], "values": {"band_gap_by_HISS_in_eV": 2.66, "excess_of_the_least_direct_gap_over_the_band_gap_by_HISS_in_eV": 0.32}, "structure": {"origin_choice": 2, "cell": {"a": 3.99, "c": 9.239}, "sites": [["Bi", "2c", 0.25, 0.25, 0.1319], ["O", "2a", 0.75, 0.25, 0], ["I", "2c", 0.25, 0.25, 0.6689]], "relaxed_in": "r²SCAN+rVV10", "starting_structure": "a measured one from the Crystallography Open Database"}, "notes_on_the_results": {"notes": ["Band gap (HISS): 2.66 eV, indirect, from a point near k = (0.42, 0, 0.5) to Z. The least direct gap is 2.98 eV, at Z. Spin–orbit coupling, which is left out, may narrow this gap. In our tests on 266 insulators with bismuth, pooled over methods from PBE and r²SCAN to hybrids and G₀W₀, it took 0.45 eV off the gap in the median, and up to 1.7. r²SCAN+rVV10's own gap is 1.90 eV, and its least direct gap is 2.18 eV. Here k is in the reciprocal axes of the conventional cell."]}, "run_times": {"this_calculation": ["HISS single point with band energies (6 atoms, 64 k-points, bands at 2 k-points): 43 s on 16 vCPUs (Intel Xeon)."]}}